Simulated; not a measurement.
{"formula": "TiSn3O8", "space_group": "Immm", "property": "Seebeck coefficient against doping and temperature", "of": {"carriers": "electrons"}, "method": {"name": "Boltzmann equation at a constant relaxation time, on r²SCAN's bands with spin–orbit coupling", "program": "The DFT code and BoltzTraP2 26.3.1"}, "notes": ["BoltzTraP2 interpolated the bands from 134 k-points that symmetry leaves distinct, and misses further points near the edges by about 1 meV.", "Each mass is that of one parabolic band with as many electrons and the same conductivity or Seebeck coefficient.", "The values without an axis are for grains of all orientations side by side.", "While one sign of carrier conducts, the coefficient depends on how the relaxation time changes with energy, and not on its length. The second set of values has scattering in proportion to the density of states, which in doped crystals missed measurements by more, nearly always falling short, and sometimes had the wrong sign.", "Doping only moves the Fermi level in the static crystal's bands, which is crude at 10²¹ per cm³. Phonon drag and polarons are left out, and whether the crystal can be so doped or so heated isn't calculated.", "The remaining notes are on the crystal's structure and ground state.", "The gap in r²SCAN is typically 20 to 30% too narrow, by our tests."], "caution": "Some of these results are doubtful; see the notes after them.", "structure": {"cell": {"a": 6.291, "b": 6.669, "c": 6.681}, "sites": [["Ti", "2a", 0, 0, 0], ["Sn", "2b", 0, 0.5, 0.5], ["Sn", "4f", 0.2492, 0.5, 0], ["O", "4g", 0, 0.2997, 0], ["O", "4h", 0, 0.1964, 0.5], ["O", "8m", 0.2392, 0, 0.1906]], "relaxed_in": "r²SCAN", "starting_structure": "an ordered model of a disordered alloy, made by putting other elements into a structure from the Materials Project or the Crystallography Open Database and relaxing it with the learned potential PET-OMat"}, "values": {"net_doping_per_cm3": [1e+18, 1e+19, 1e+20, 1e+21], "seebeck_coefficient_microvolt_per_K": {"300 K": [-552, -356, -180, -72], "600 K": [-672, -474, -283, -121], "900 K": [-731, -532, -336, -153]}, "seebeck_coefficient_with_scattering_by_density_of_states_microvolt_per_K": {"300 K": [-479, -284, -109, -17], "600 K": [-581, -384, -193, -48], "900 K": [-646, -448, -254, -84]}, "seebeck_coefficient_by_axis_microvolt_per_K": {"a": {"300 K": [-558, -362, -186, -81], "600 K": [-685, -487, -296, -133], "900 K": [-743, -545, -349, -164]}, "b": {"300 K": [-554, -358, -182, -67], "600 K": [-666, -468, -276, -101], "900 K": [-713, -515, -318, -127]}, "c": {"300 K": [-534, -338, -157, -32], "600 K": [-631, -433, -241, -84], "900 K": [-696, -498, -303, -133]}}, "conductivity_over_relaxation_time_1e18_per_ohm_m_s": {"300 K": [0.02, 0.2, 1.9, 16], "600 K": [0.017, 0.17, 1.7, 14], "900 K": [0.014, 0.14, 1.4, 12]}, "conductivity_over_relaxation_time_by_axis_1e18_per_ohm_m_s": {"a": {"300 K": [0.035, 0.35, 3.4, 31], "600 K": [0.032, 0.32, 3.1, 28], "900 K": [0.027, 0.27, 2.7, 24]}, "b": {"300 K": [0.014, 0.14, 1.4, 12], "600 K": [0.012, 0.12, 1.2, 9.3], "900 K": [0.0091, 0.09, 0.88, 7.0]}, "c": {"300 K": [0.012, 0.12, 1.1, 5.3], "600 K": [0.008, 0.079, 0.74, 4.4], "900 K": [0.0053, 0.053, 0.51, 3.6]}}, "fermi_level_above_the_conduction_band_bottom_eV": {"300 K": [-0.1, -0.04, 0.04, 0.17], "600 K": [-0.26, -0.15, -0.02, 0.15], "900 K": [-0.46, -0.29, -0.1, 0.11]}, "conductivity_mass_in_electron_masses": {"300 K": [1.4, 1.4, 1.4, 1.7], "600 K": [1.6, 1.6, 1.7, 2.0], "900 K": [2.0, 2.0, 2.1, 2.4]}, "seebeck_mass_in_electron_masses": {"300 K": [1.6, 1.6, 1.7, 2.5], "600 K": [2.0, 2.0, 2.1, 2.3], "900 K": [2.1, 2.1, 2.1, 2.1]}, "highest_power_factor_over_relaxation_time_1e10_W_per_m_K2_s": {"300 K": 8.8, "600 K": 21, "900 K": 28}, "doping_at_that_power_factor_per_cm3": {"300 K": 7e+20, "600 K": 7e+20, "900 K": 8e+20}, "seebeck_coefficient_at_that_power_factor_microvolt_per_K": {"300 K": -87, "600 K": -148, "900 K": -174}, "with_a_coefficient_of_at_least_100_microvolt_per_K": {"highest_power_factor_over_relaxation_time_1e10_W_per_m_K2_s": {"300 K": 8.6}, "doping_at_that_power_factor_per_cm3": {"300 K": 5e+20}, "seebeck_coefficient_at_that_power_factor_microvolt_per_K": {"300 K": -100}}, "gap_of_these_bands_eV": 2.47}, "ground_state": {"method": "r²SCAN", "program": "dft", "energy_above_hull_meV_per_atom": 28, "magnetic_order": "none"}, "notes_on_the_results": {"notes": ["The bands have a gap of 2.47 eV, against a gap of 2.47 eV without spin–orbit coupling.", "Within 0.3 eV of their bottom, the conduction bands have minima at the zone-boundary point k = (0, 0, 1) (one valley) and at Γ (one valley, 0.08 eV higher). Here k is in the reciprocal axes of the conventional cell. Valleys with a barrier of under 15 meV between them count as one.", "The highest power factor is sought among the dopings of 10¹⁷ to 10²¹ per cm³ that give the coefficient the carriers' own sign, and leave the Fermi level within 0.5 eV of the gap. At 300 K its coefficient is under 100 μV/K in size, so the carriers' own conduction of heat would leave a poor thermoelectric."], "on_the_method": {"known_error": "In our only tests with gaps over 1 eV in r²SCAN, on three oxides and TiCoSb, whose gaps reach 2.2 eV, it fell short of all 14 measured coefficients, typically by a third."}}, "run_times": {"this_property": ["r²SCAN+SOC single point with band energies, 3 runs (12 atoms, 4×4×4 k-mesh): from 7 s (bands at 13 k-points) to 17 s (bands at 106 k-points) on 16 vCPUs (AMD EPYC), summing to 33 s.", "BoltzTraP2, band interpolation and Boltzmann transport (12 atoms, 12 bands, 134 irreducible k-points): 8 s on 4 vCPUs (AMD EPYC).", "BoltzTraP2, band interpolation and search for valleys (12 atoms, 12 bands, 134 irreducible k-points): 3 s on 4 vCPUs (AMD EPYC).", "Together these used 9.5 vCPU-minutes."]}}